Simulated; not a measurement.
{"formula": "Zr3Ru5B2", "space_group": "P4/mbm", "property": "relaxed structure and formation energy", "method": {"name": "r²SCAN", "program": "dft", "known_error": "On alloys and other crystals with few anions or none in our tests, it missed measured formation enthalpies by 0.05 eV per atom and volumes by 1.5% on average. Its competing phases and elements may have used any of our builds. Put on one zero, their energies agreed within 0.13 meV per atom in nine of ten, but about one magnetic run in fifty ended in another state."}, "notes": ["A learned potential took the relaxation's first steps, and DFT finished it. No distortion of lower symmetry was looked for, except any that an order of spins or orbitals brings, so the crystal may be unstable against one.", "The hull is built from a list of measured and predicted phases of these elements, in the same method. Most of those were relaxed by a learned potential and then loosely by DFT, which in a few left the potential's cell as it was.", "In our tests the cohesive energies of 22 transition metals missed by 0.4 eV per atom on average, and a compound carries its elements' errors in proportion.", "The states at the Fermi level are averaged over about 0.1 eV.", "A label such as Zr1 counts that element's sites, in the structure's order.", "Our list of phases has no other structure of this formula, so none was compared."], "structure": {"cell": {"a": 9.499, "c": 3.128}, "sites": [["Zr", "2a", 0, 0, 0], ["Zr", "4g", 0.1748, 0.6748, 0], ["Ru", "2c", 0, 0.5, 0.5], ["Ru", "8j", 0.0728, 0.2211, 0.5], ["B", "4g", 0.3783, 0.8783, 0]], "relaxed_in": "r²SCAN", "before_relaxation": {"source": "a calculated one from the Alexandria database", "space_group": "P4/mbm", "cell": {"a": 9.582, "c": 3.141}, "sites": [["Zr", "2a", 0, 0, 0], ["Zr", "4g", 0.1754, 0.6754, 0], ["Ru", "2c", 0, 0.5, 0.5], ["Ru", "8j", 0.072, 0.2215, 0.5], ["B", "4g", 0.3788, 0.8788, 0]]}}, "values": {"formation_energy_eV_per_atom": -0.678, "energy_above_hull_meV_per_atom": 0, "cohesive_energy_eV_per_atom": 6.77, "band_gap_eV": 0.0, "states_at_fermi_level_per_eV_per_atom": 0.52, "unenhanced_sommerfeld_coefficient_mJ_per_K2_per_mol_of_atoms": 1.24, "density_g_per_cm3": 9.42, "volume_Å3_per_atom": 14.11, "magnetic_order": "none", "dimensions_of_bonding": 3, "is_polar": false, "nearest_neighbours_Å": {"Ru–B": 2.21, "Zr–Ru": 2.71, "Zr–B": 2.73}, "neighbours": {"Zr1": "8 Ru at 2.71 Å and 6 Zr (2 at 3.13 and 4 at 3.51 Å)", "Zr2": "3 B (1 at 2.73 and 2 at 2.86 Å), 10 Ru (2 at 2.82, 4 at 2.90 and 4 at 2.99 Å) and 4 Zr (2 at 3.13 and 2 at 3.51 Å)", "Ru1": "4 B at 2.26 Å, 6 Ru (4 at 2.74 and 2 at 3.13 Å) and 4 Zr at 2.82 Å", "Ru2": "2 B at 2.21 Å (90° apart), 6 Zr (2 at 2.71, 2 at 2.90 and 2 at 2.99 Å) and 6 Ru (1 at 2.74, 1 at 2.77 and 4 at 3.13 Å)", "B": "6 Ru (4 at 2.21 and 2 at 2.26 Å) and 3 Zr (1 at 2.73 and 2 at 2.86 Å)"}, "lowest_mixture_of_other_formulas": [{"formula": "ZrRu3B", "space_group": "Pm-3m", "share_of_atoms": 0.6, "formation_energy_eV_per_atom": -0.498, "structure_is_from": "Alexandria"}, {"formula": "ZrRu", "space_group": "Pm-3m", "share_of_atoms": 0.28, "formation_energy_eV_per_atom": -0.72, "structure_is_from": "the Materials Project"}, {"formula": "ZrB2", "space_group": "P6/mmm", "share_of_atoms": 0.12, "formation_energy_eV_per_atom": -1.063, "structure_is_from": "the Materials Project"}], "energy_above_that_mixture_meV_per_atom": -51}, "notes_on_the_results": {"notes": ["The formation energy is relative to ω-Zr (lower in r²SCAN than its usual form), hcp Ru and α-rhombohedral B.", "The relaxed crystal is itself among the listed phases, one from Alexandria.", "No lower state came from starting with parallel or opposed spins."]}, "run_times": {"relaxation_and_ground_state": ["The learned potential PET-MAD, first guess at the structure, which DFT may not use (20 atoms): 8 s on 4 vCPUs (AMD EPYC).", "r²SCAN single point, 5 runs (20 atoms): from 15 s (108 k-points, light settings) to 29 s (108 k-points, spin-polarised, light settings) on 4 vCPUs (Intel Xeon), summing to 2.1 min.", "r²SCAN single point, 7 runs: from 8 s to 18 s (both of those: 20 atoms, 108 k-points, spin-polarised, light settings) on 16 vCPUs (AMD EPYC), summing to 93 s.", "r²SCAN relaxation (20 atoms, 144 k-points, 4 steps): 11 s on 16 vCPUs (AMD EPYC).", "r²SCAN single point with band energies (20 atoms, 162 k-points, bands at 108 k-points): 18 s on 16 vCPUs (AMD EPYC).", "Together these used 41 vCPU-minutes."]}}